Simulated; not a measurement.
{"property": "adsorption energy", "adsorbate": "O3", "adsorbate_name": "ozone", "adsorbate_formula": "O3", "surface": "a free monolayer of WS₂", "series": ["Adsorption of oxidants on a free monolayer of WS₂, changing the oxidant", "Adsorption of O3 on layered materials, changing the material"], "definition": "The energy of the slab with one adsorbate, less those of the relaxed clean slab and the free adsorbate, so that a negative one means binding. It has no zero-point, thermal or spin–orbit term.", "method": "Plane-wave PAW DFT, with a dipole correction and Gaussian smearing of 0.01 eV, extrapolated to none. r²SCAN+rVV10 relaxed the slabs at a cutoff of 570 eV with a shifted 2×2 mesh. rev-vdW-DF2, RPBE-D3, HSE06-D3 and ωB97M-V are self-consistent single points on those structures, at 510 eV (570 for ωB97M-V). D3 is the dftd3 library's, with zero damping for RPBE and Becke–Johnson damping for HSE06. The free adsorbate is in a box, at Γ. The DFT code's cutoffs are the middle of a smooth edge, and its single points have its search for lower electronic states. The slab's runs have no spin, and that with the adsorbate was tested for a magnetic state.", "slab": "The sheet has the bulk crystal's lattice, and one atom is held so that it can't drift. Its cell has 32 S and 16 W, and one adsorbate on one side, which is 0.72 per nm².", "search": "The learned potential PET-MAD with D3 proposed poses from 80 starts and 24 further moves. DFT took a few steps in 6 trials, and went on to relax 4. The search was for the whole molecule, and didn't look for its reactions, whose products may lie much lower. Starts were put in contact, so a barrier may lie between the gas and a structure here.", "known_errors": "Against 9 measured energies of hydrocarbons, N₂ and CO on graphite or graphene, r²SCAN+rVV10 passed our check. It missed them by 0.01 eV on average (3% of their mean), and changes between like cases by 0.02 eV (7%). The other methods' errors in the energies were 6% in rev-vdW-DF2 and 6% in RPBE-D3. No other layered crystal was checked, so this case counts as unchecked. In 76 adsorptions of molecules on silicon and, less often, its oxide and nitride, mostly weak ones, the mean differences from our values corrected to CCSD(T) were 8% (0.05 eV) for r²SCAN+rVV10, 10% for rev-vdW-DF2, 12% for ωB97M-V, 15% for RPBE-D3 and 17% for HSE06-D3. In 70 random cases, two searches that were at least as thorough as this one differed by over 0.05 eV in five (by up to 1.2 eV, or about 50%), and in a sixth only one of them found a minimum with the molecule whole. So a lower structure is missed in a few per cent or more. In 25 cases, 1.3 to 2 times the area moved the energy by 0.02 eV on average (1%), and 0.19 at most. In 27 cases on nine crystalline faces, a slab half as thick again moved it by 0.01 eV on average (1%) and 0.08 at most, but on rutile TiO₂(110) the thickness moved it by up to 0.3 eV (12%).", "adsorption_energy_eV": {"r²SCAN+rVV10": -0.28, "rev-vdW-DF2": -0.26, "RPBE-D3": -0.21, "HSE06-D3": -0.19, "ωB97M-V": -0.17}, "agreement": "The 5 functionals agree on the sign. They span 0.11 eV, or 39% of r²SCAN+rVV10's value.", "in_r²SCAN+rVV10": {"geometry": {"about": "A bond here is a distance within 0.4 Å of the sum of two covalent radii, or 0.3 Å with H.", "binding": "No atom of it is within bonding distance of the surface, and it has no ordinary hydrogen bond.", "pair_that_comes_nearest_to_a_bond_ang": {"adsorbate O to surface S": 3.0}, "height_of_its_lowest_O_over_the_outermost_S_ang": 2.72, "its_most_changed_bonds_free_and_adsorbed_ang": {"O–O": [[1.257, 1.268], [1.257, 1.268]]}, "largest_move_in_the_slab_but_for_H_ang": {"S": 0.02}, "shortest_distance_to_its_periodic_images_ang": 10.52}, "parts_of_the_energy_eV": {"straining_the_slab": 0.0, "straining_the_adsorbate": 0.01, "joining_the_two_in_those_shapes": -0.29}, "rVV10's_term_within_the_whole_eV": -0.14, "bader_charges_e": {"net_on_the_adsorbate's_atoms": -0.12}, "dipole_of_the_free_adsorbate_debye": 0.65, "shift_of_the_vacuum_level_on_adsorption_eV": 0.15, "vibrations": {"about": "Harmonic and unscaled. The slab is fixed. Modes against the surface are rough, and those under 100 cm⁻¹ aren't listed.", "free_per_cm": [1244, 1152, 749], "adsorbed_per_cm": [1164, 1104, 735, 230], "change_of_zero_point_energy_on_adsorption_eV": 0.02}, "structure": {"about": "In Å, from the slab's nearest atom, with z along the outward normal.", "cell_ang": [[12.682, 0.0, 0.0], [-6.341, 10.983, 0.0], [0.0, 0.0, 20.0]], "adsorbate": ["O -1.07 -0.52 2.76", "O 0.01 -1.17 2.95", "O 1.09 -0.55 2.74"], "nearest_atoms_of_the_slab": ["S 0.00 0.00 0.00", "S 3.17 0.00 0.02", "S -3.17 0.00 0.02", "S 1.59 -2.75 0.02", "S -1.58 -2.75 0.02", "S -1.58 2.74 0.02", "S 1.58 2.74 0.02", "W 0.00 -1.83 -1.55", "W 1.59 0.91 -1.55", "W -1.59 0.91 -1.55"]}}, "orbital_levels_from_the_vacuum_eV": {"about": "A thin slab's edges differ from a thick crystal's, and may be those of either face. An empty level within 1.2 eV of the vacuum is left out.", "r²SCAN+rVV10": {"clean_slab_over_the_whole_zone": {"highest_filled": -5.95, "lowest_empty": -3.98}, "free_adsorbate": {"highest_filled": -8.2, "lowest_empty": -6.0}, "clean_slab_on_the_mesh": {"highest_filled": -6.01, "lowest_empty": -3.9}, "with_the_adsorbate_on_the_mesh": {"highest_filled": -6.15, "lowest_empty": -5.66, "shares_of_those_on_the_adsorbate": [0.04, 0.92]}}, "HSE06": {"clean_slab_over_the_whole_zone": {"highest_filled": -6.12, "lowest_empty": -3.79}, "free_adsorbate": {"highest_filled": -9.38, "lowest_empty": -5.45}, "clean_slab_on_the_mesh": {"highest_filled": -6.19, "lowest_empty": -3.69}, "with_the_adsorbate_on_the_mesh": {"highest_filled": -6.24, "lowest_empty": -5.31, "shares_of_those_on_the_adsorbate": [0.0, 0.94]}}}, "runs_below": "They are those on the slab with its adsorbate, and any that ran out of memory. The references' had like inputs, and are left out with their warnings. The first steps were stopped after six on purpose, which the DFT code can call a failure.", "run_times": ["search for poses with the learned potential PET-MAD-S 1.6.0 and D3 (51 atoms): 191 s on 16 vCPUs (Intel Xeon).", "r²SCAN+rVV10 first steps from several poses in the DFT code, 2 runs (51 atoms): 210 to 260 s each on 8 vCPUs (AMD EPYC).", "r²SCAN+rVV10 relaxation, 4 runs (51 atoms): 129 to 223 s each on 8 vCPUs (AMD EPYC).", "r²SCAN+rVV10 forces at displaced structures, for vibrations, in the DFT code (51 atoms): 392 s on 8 vCPUs (AMD EPYC).", "r²SCAN+rVV10 single point, 2 runs (51 atoms): 347 to 631 s each on 8 vCPUs (AMD EPYC).", "rev-vdW-DF2 and RPBE single points (51 atoms): 32 s on 8 vCPUs (AMD EPYC).", "HSE06 single point (51 atoms): 14 s on one H200.", "ωB97M-V single point (51 atoms): 46 s on one H200."]}